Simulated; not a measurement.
{"formula": "Ce2O3", "space_group": "P-3m1", "property": "relaxed structure and ground state", "method": {"name": "vdW-DF2", "program": "VASP 6.6.1", "in_general": "The crystal is relaxed with density functional theory in VASP, a plane-wave PAW code, using vdW-DF2, a nonlocal van der Waals functional, with spin. DFT starts from a learned potential's guess (PET-MAD or PET-OMat) where that lies near the starting structure, and from the starting structure too where the guess goes far. A few collinear magnetic orders are tried wherever a moment survives, and the relaxation keeps the starting symmetry unless such an order lowers it. All this is at 0 K, for perfectly ordered crystals, without zero-point energy, spin–orbit coupling or a Hubbard U. VASP gives the energies, forces and stresses, and our own optimiser moves the atoms and the cell, with the stress corrected for the finite cutoff.", "caveats": ["A partly filled f shell can have several states, which VASP didn't search, so this one may not be the lowest. We haven't tested this functional against measurements on such crystals.", "A structure of 1926 has it in P321. This is the accepted one, in P-3m1."]}, "notes": ["Ce's 4f electrons are in the valence. Functionals often place such levels poorly, and we haven't tested vdW-DF2 on them.", "A partly filled f shell can have several states, which VASP didn't search, so this one may not be the lowest. We haven't tested this functional against measurements on such crystals."], "caution": "Some of these results are doubtful; see the notes after them.", "values": {"volume_Å3_per_atom": 16.97, "density_g_per_cm3": 6.42, "formation_energy_eV_per_atom": -3.734, "band_gap_eV": 0.33, "least_direct_gap_eV": 0.33, "magnetic_order": "antiferromagnetic", "net_spin_moment_μB_per_formula_unit": 0.0, "largest_atomic_spin_moment_μB": 0.9}, "structure": {"cell": {"a": 3.942, "c": 6.304}, "sites": [["Ce", "2d", "1/3", "2/3", 0.2474], ["O", "1a", 0, 0, 0], ["O", "2d", "1/3", "2/3", 0.6453]], "relaxed_in": "vdW-DF2", "starting_structure": "a calculated one from the Materials Project", "before_relaxation": {"space_group": "P-3m1", "cell": {"a": 3.871, "c": 5.896}, "sites": [["Ce", "2d", "1/3", "2/3", 0.2387], ["O", "1a", 0, 0, 0], ["O", "2d", "1/3", "2/3", 0.6489]]}}, "notes_on_the_results": {"notes": ["Relaxed Ce₂O₃: space group P-3m1, 5 atoms in the primitive cell, 16.97 Å³ per atom, 6.42 g/cm³", "Neighbours: Ce has 7 O (3 at 2.37, 1 at 2.51 and 3 at 2.76 Å). O1 has 6 Ce at 2.76 Å. O2 has 4 Ce (3 at 2.37 and 1 at 2.51 Å). The shortest Ce–Ce distance is 3.86 Å.", "Formation energy: −3.734 eV per atom, from fcc Ce (space group Fm-3m) and O₂ molecules.", "Magnetism: undecided, since the states that were compared may fill their orbitals differently. The results here are for the one that ends lowest, which is antiferromagnetic, with no net moment. Spins are opposed in all of the Ce–Ce pairs at 3.86 Å and in all at 3.91 Å. The spins form alternating (001) layers, 3.2 Å apart. The pairs that O bridges at over 140° are Ce–O–Ce at 5.52 Å (180°), all opposed. The moments within atomic spheres, whose radii are about 0.4 of each atom's shortest bond and so grow with it, are Ce ±0.90 μB.", "This is the lowest state found from 13 collinear starts. On the structure relaxed from parallel spins, rougher runs with fewer k-points give the states these energies in meV per Ce, by the share of Ce–Ce pairs that are opposed: none at 3.79 Å, all at 3.91 Å, none at 3.93 Å and none at 5.47 Å, −53; this order (all at 3.79 Å, all at 3.91 Å, none at 3.93 Å and all at 5.47 Å), −52; 1/3 at 3.79 Å, 2/3 at 3.91 Å, 2/3 at 3.93 Å and all at 5.47 Å, −50; 2/3 at 3.79 Å, 1/3 at 3.91 Å, 2/3 at 3.93 Å and none at 5.47 Å, −50; parallel, 0. With each relaxed and with the full k-points, this state lies 58 meV per Ce below parallel spins. The order that is lowest in the list has no final run to set against this one, so the pattern of the opposed spins is in doubt. The list leaves out further states, from −50 up. In the list, the state at 0 is a metal.", "In our runs on such 4f spins, the parallel order and the best opposed one mostly lie within a few meV, so a difference this large probably comes from another filling of the 4f orbitals. It isn't counted as a coupling of the spins, and the order is in doubt.", "The starting symmetry leaves electrons in a partly filled degenerate level, which this order's lower symmetry splits. Parallel spins weren't found with it split alike, so the difference between the two isn't a coupling of spins alone, and isn't counted as one.", "Spin–orbit coupling, which is left out here, splits an f shell's levels by itself, so the real crystal may have no such gain and no such distortion.", "Band gap (vdW-DF2): 0.33 eV, direct, at K. The conduction bands are as low at M, to within 0.01 eV."], "on_the_method": {"caveats": ["The order that is lowest in the list has no final run to set against this one, so the pattern of the opposed spins is in doubt.", "In our runs on such 4f spins, the parallel order and the best opposed one mostly lie within a few meV, so a difference this large probably comes from another filling of the 4f orbitals. It isn't counted as a coupling of the spins, and the order is in doubt."]}}, "run_times": {"this_calculation": ["VASP, vdW-DF2 single point, 18 runs: from 33 s (5 atoms, 240 k-points, light settings) to 11 min (10 atoms, 144 k-points, spin-polarised, light settings) on 16 vCPUs, summing to 51 min.", "The learned potential PET-OMat, finite-difference Hessian to precondition DFT's relaxation, 2 runs (5 atoms): 10 s each on 4 vCPUs (Intel Xeon).", "VASP, vdW-DF2 relaxation, 2 runs (5 atoms, spin-polarised, 4 steps): 3.2 min (144 k-points) and 3.8 min (288 k-points) on 16 vCPUs (AMD EPYC).", "VASP, vdW-DF2 single point with band energies (5 atoms, 288 k-points, bands at 202 k-points, spin-polarised): 2.4 min on 16 vCPUs (AMD EPYC).", "Together these used 16 vCPU-hours."]}}